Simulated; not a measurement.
{"material": "amorphous SiO₂/largely crystalline HfO₂ with an oxide layer of 75% Be and 25% Ta", "family": "dipole layers between amorphous silica and largely crystalline hafnia", "design": {"dopant": "Be", "codopant": "Ta", "share": 25}, "added_cations_1e14_per_cm2": {"Be": 5.44, "Ta": 1.81}, "method": "Learned potentials made this structure. NEP89 quenched the two films, and PET-MAD relaxed them, and then, with every mass set to 25 u, melted the middle of the stack at 5000 K, held it at 3200 K for 4.5 ps, cooled it to 1400 K in 9 ps and then to 100 K, and relaxed it. r²SCAN at 500 eV (PAW, Γ point, dipole correction) then relaxed it for up to 12 steps, towards 0.12 eV/Å. Atoms tagged 0 stayed where the potentials put them, and those tagged 2 moved as one body. The undoped stacks' and crystalline oxides' values were calculated beforehand in the DFT code, with the same PAW files. A threshold shift is the vacuum step of a blank, which is the same stack with a layer of HfO₂, less this stack's.", "check_against_measurements": "This method missed its check: for six elements, differences between mean shifts were 0.32 V off, where 0.25 was allowed and predicting no change gives 0.44. That supports a large change's direction, and not its size. The other quantities are unchecked. No measured shift was compared for Be.", "limits": "There is no silicon channel, gate metal or fixed charge, and the layer was put at the interface by hand. The potentials have no explicit long-range electrostatics. PET-MAD's energies favour large dipoles more than r²SCAN's do, so it probably exaggerates differences between layers. The slab's free faces can set its gap. The melt's height is fixed by an assumed volume for each oxide, which the added thickness mostly repeats.", "note": "This is one small glass. Its step scatters from glass to glass by 0.6 to 1.2 V, depending on the layer, so only the mean of many is a prediction. A state's shares are as the DFT code divides it among the atoms, and another division would give other shares.", "zero_of_the_shifts": "The blank only adds HfO₂ to HfO₂, which should shift nothing, yet its vacuum step lies 0.26 ± 0.05 V from that of the stack with no layer, for an unknown cause. So the zero of these shifts is unsure by about that much, and those from the blank were mostly more negative than the measured ones.", "threshold_shift_of_all_cells_V": {"mean": 0.172, "standard_error": 0.075, "cells": 128, "mean_from_the_stack_with_no_layer": 0.437}, "r2SCAN": {"vacuum_step_hafnia_less_silica_eV": -1.57, "slab_gap_eV": 4.123, "highest_filled_state_shares": {"O": 0.95, "Si": 0.03, "Hf": 0.0, "Be": 0.02, "Ta": 0.0}, "lowest_empty_state_shares": {"O": 0.34, "Si": 0.01, "Hf": 0.1, "Be": 0.01, "Ta": 0.54}, "threshold_shift_V": 0.07, "largest_force_left_eV_per_angstrom": 0.091, "dopants": {"Be": {"effective_coordination_number": 3.2, "oxygen_bond_angstrom": 1.578, "share_of_its_oxygens_on_Si": 0.41, "share_of_its_oxygens_on_Hf": 0.47}, "Ta": {"effective_coordination_number": 4.36, "oxygen_bond_angstrom": 1.897, "share_of_its_oxygens_on_Si": 0.25, "share_of_its_oxygens_on_Hf": 0.38}}, "Si_O_Si_bridges": 43, "oxygens_on_one_Si": 10, "O_O_bonds": 0}, "structure_from_the_learned_potentials": {"cell_angstrom": [10.5, 10.5, 28.0], "elements": "O Si O O O O Si O O O Si O O O Si O O Si O Si O Si O O O Si O Si Si O Si Si O O O O Si O O O O O Si O O O O O Si Si Si Si O O O O O O O O Si O O Si Si Si O O Si O Si O O Hf O Hf Hf Hf Hf O Hf O Hf Hf O O Hf O Hf O Hf O Hf O O Hf O O O Hf O Hf O O O O O O O O O O Hf O O O O O O O O O O O Hf Hf Hf O Hf O O Hf O O O O Hf O Hf O Hf O O O O O O Be Be O Ta Be Ta Be O Be O O Be O O O O", "tags": "0101000010011010010001010111010000100011110111101101010110111110100100111122112212211212121122221111122122211221212221111222122111121211122221211111111111111111111", "positions_angstrom": [[2.121, 7.28, 5.144], [6.801, 9.324, 9.612], [10.264, 1.556, 7.878], [5.589, 2.092, 12.967], [2.691, 8.242, 7.633], [8.355, 8.876, 6.698], [4.831, 10.38, 6.027], [0.05, 10.174, 5.918], [7.39, 0.24, 12.496], [6.27, 8.581, 8.266], [0.687, 0.964, 6.655], [3.658, 8.53, 10.217], [1.34, 2.49, 9.914], [10.127, 7.461, 5.515], [2.41, 7.85, 10.951], [0.096, 8.623, 7.93], [5.405, 4.219, 6.293], [5.7, 4.936, 9.959], [1.073, 3.748, 7.483], [0.381, 2.865, 8.638], [3.674, 9.359, 5.449], [8.437, 3.508, 10.523], [3.021, 3.514, 5.62], [7.218, 8.174, 10.643], [0.8, 4.905, 5.16], [4.181, 2.842, 13.121], [4.438, 2.36, 18.715], [6.443, 0.876, 13.647], [0.868, 6.426, 5.727], [6.946, 3.878, 9.895], [1.425, 3.586, 5.908], [3.498, 0.993, 8.25], [4.831, 1.484, 5.553], [4.603, 10.494, 7.62], [8.048, 10.341, 9.722], [6.742, 6.724, 6.536], [9.913, 8.779, 6.468], [4.023, 2.496, 7.852], [3.262, 0.649, 9.792], [1.81, 4.393, 11.629], [9.756, 10.134, 11.675], [8.606, 4.351, 11.93], [6.857, 8.356, 6.78], [4.158, 4.516, 10.367], [3.027, 6.62, 11.969], [9.609, 3.692, 9.373], [6.097, 5.951, 11.137], [1.055, 6.288, 7.346], [3.315, 4.981, 11.653], [8.618, 5.373, 13.202], [1.317, 7.613, 8.236], [6.782, 7.235, 11.854], [0.813, 2.128, 5.505], [1.639, 8.84, 11.926], [2.126, 0.716, 7.397], [4.04, 10.132, 12.196], [3.092, 2.259, 12.061], [6.137, 9.443, 5.784], [8.524, 1.99, 10.995], [1.461, 7.222, 9.803], [4.12, 10.055, 10.63], [0.509, 2.18, 12.507], [4.943, 7.229, 15.894], [5.452, 5.758, 6.907], [8.456, 0.405, 11.223], [3.242, 7.932, 6.115], [4.287, 6.706, 6.3], [5.62, 10.261, 10.143], [4.372, 2.923, 6.309], [5.309, 5.519, 8.513], [1.612, 2.747, 11.512], [7.672, 5.27, 14.535], [4.422, 9.934, 19.236], [6.066, 3.8, 18.592], [2.583, 3.378, 20.835], [4.334, 4.792, 21.321], [6.935, 6.694, 15.784], [9.65, 4.887, 18.353], [4.333, 10.04, 21.335], [6.088, 5.904, 21.041], [6.22, 8.312, 18.743], [9.582, 3.374, 20.839], [0.833, 4.79, 21.321], [2.585, 3.352, 18.64], [9.287, 3.424, 17.042], [2.583, 0.652, 21.039], [3.932, 5.95, 17.304], [4.332, 8.666, 22.806], [8.532, 1.729, 16.379], [7.829, 3.417, 22.794], [4.382, 9.256, 15.678], [4.363, 0.927, 16.318], [9.584, 2.124, 22.423], [2.582, 8.626, 20.851], [4.33, 3.42, 22.792], [0.834, 10.038, 21.335], [9.048, 10.44, 17.112], [5.896, 9.464, 17.107], [7.76, 9.61, 19.243], [2.686, 8.664, 18.693], [0.052, 8.42, 16.722], [7.835, 4.79, 21.325], [0.833, 6.224, 22.852], [7.404, 7.147, 17.693], [4.334, 0.981, 22.851], [6.08, 3.38, 20.837], [6.081, 8.628, 20.851], [5.805, 4.999, 17.013], [7.796, 4.676, 19.184], [0.834, 0.98, 22.853], [0.836, 3.419, 22.792], [0.155, 5.642, 16.549], [2.584, 7.371, 22.43], [4.217, 4.466, 12.896], [7.839, 6.224, 22.855], [9.583, 0.647, 21.044], [6.085, 0.652, 21.041], [0.872, 9.614, 19.179], [1.107, 2.923, 14.972], [9.809, 1.036, 14.869], [10.021, 6.911, 18.569], [9.585, 5.902, 21.037], [9.581, 8.624, 20.85], [4.333, 6.225, 22.85], [5.37, 0.77, 17.996], [7.832, 10.038, 21.337], [6.084, 2.128, 22.422], [2.911, 9.424, 16.926], [9.605, 8.908, 18.574], [6.918, 2.064, 17.835], [7.162, 1.452, 14.975], [2.584, 2.129, 22.421], [2.129, 6.972, 17.735], [2.582, 5.904, 21.036], [2.675, 4.389, 16.873], [0.433, 9.069, 13.909], [9.587, 9.412, 15.321], [7.834, 0.979, 22.856], [9.585, 7.37, 22.43], [0.834, 8.666, 22.806], [6.085, 7.373, 22.432], [4.2, 4.776, 19.089], [7.829, 8.664, 22.808], [3.712, 2.792, 14.665], [3.294, 8.435, 14.059], [5.498, 10.127, 14.189], [2.258, 0.264, 14.604], [0.587, 7.028, 17.301], [4.871, 9.163, 13.03], [1.968, 1.838, 17.484], [0.999, 4.847, 15.092], [0.221, 9.296, 12.366], [2.644, 1.661, 15.712], [0.22, 1.906, 13.957], [4.426, 7.388, 18.693], [2.008, 9.378, 13.742], [2.362, 5.945, 14.538], [0.881, 4.396, 19.17], [3.02, 6.991, 13.624], [5.718, 7.881, 12.85], [8.025, 8.206, 15.158], [10.17, 5.22, 13.825], [8.203, 6.807, 12.556]]}, "structure_after_r2SCAN": {"cell_angstrom": [10.5, 10.5, 28.0], "elements": "O Si O O O O Si O O O Si O O O Si O O Si O Si O Si O O O Si O Si Si O Si Si O O O O Si O O O O O Si O O O O O Si Si Si Si O O O O O O O O Si O O Si Si Si O O Si O Si O O Hf O Hf Hf Hf Hf O Hf O Hf Hf O O Hf O Hf O Hf O Hf O O Hf O O O Hf O Hf O O O O O O O O O O Hf O O O O O O O O O O O Hf Hf Hf O Hf O O Hf O O O O Hf O Hf O Hf O O O O O O Be Be O Ta Be Ta Be O Be O O Be O O O O", "tags": "0101000010011010010001010111010000100011110111101101010110111110100100111122112212211212121122221111122122211221212221111222122111121211122221211111111111111111111", "positions_angstrom": [[2.121, 7.28, 5.144], [6.826, 9.257, 9.618], [10.264, 1.556, 7.878], [5.599, 1.956, 12.881], [2.691, 8.242, 7.633], [8.355, 8.876, 6.698], [4.831, 10.38, 6.027], [0.05, 10.174, 5.918], [7.45, 0.132, 12.437], [6.27, 8.581, 8.266], [0.687, 0.964, 6.655], [3.718, 8.458, 10.176], [1.365, 2.46, 9.874], [10.127, 7.461, 5.515], [2.475, 7.776, 10.916], [0.096, 8.623, 7.93], [5.405, 4.219, 6.293], [5.705, 4.838, 9.915], [1.073, 3.748, 7.483], [0.381, 2.865, 8.638], [3.674, 9.359, 5.449], [8.42, 3.411, 10.462], [3.021, 3.514, 5.62], [7.2, 8.074, 10.629], [0.8, 4.905, 5.16], [4.2, 2.716, 13.064], [4.402, 2.171, 18.552], [6.46, 0.746, 13.564], [0.868, 6.426, 5.727], [6.936, 3.769, 9.814], [1.425, 3.586, 5.908], [3.498, 0.993, 8.25], [4.831, 1.484, 5.553], [4.603, 10.494, 7.62], [8.118, 10.203, 9.688], [6.742, 6.724, 6.536], [9.913, 8.779, 6.468], [4.023, 2.496, 7.852], [3.288, 0.597, 9.785], [1.827, 4.303, 11.636], [9.829, 10.054, 11.615], [8.568, 4.201, 11.887], [6.857, 8.356, 6.78], [4.166, 4.405, 10.321], [3.07, 6.514, 11.91], [9.613, 3.675, 9.362], [6.126, 5.814, 11.113], [1.055, 6.288, 7.346], [3.338, 4.868, 11.615], [8.637, 5.216, 13.146], [1.317, 7.613, 8.236], [6.812, 7.096, 11.824], [0.813, 2.128, 5.505], [1.704, 8.768, 11.896], [2.126, 0.716, 7.397], [4.088, 10.016, 12.156], [3.093, 2.158, 12.015], [6.137, 9.443, 5.784], [8.534, 1.882, 10.882], [1.483, 7.189, 9.789], [4.165, 9.993, 10.59], [0.494, 2.07, 12.431], [4.901, 7.05, 15.772], [5.452, 5.758, 6.907], [8.518, 0.307, 11.168], [3.242, 7.932, 6.115], [4.287, 6.706, 6.3], [5.673, 10.233, 10.139], [4.372, 2.923, 6.309], [5.309, 5.519, 8.513], [1.616, 2.66, 11.478], [7.657, 5.085, 14.443], [4.399, 9.731, 19.1], [6.028, 3.608, 18.443], [2.548, 3.153, 20.696], [4.298, 4.567, 21.182], [6.886, 6.505, 15.667], [9.614, 4.73, 18.246], [4.298, 9.814, 21.195], [6.052, 5.679, 20.901], [6.187, 8.105, 18.61], [9.547, 3.149, 20.7], [0.798, 4.564, 21.182], [2.541, 3.163, 18.508], [9.31, 3.242, 16.945], [2.548, 0.427, 20.899], [3.89, 5.772, 17.16], [4.297, 8.44, 22.667], [8.545, 1.56, 16.286], [7.794, 3.192, 22.654], [4.372, 9.099, 15.567], [4.36, 0.738, 16.196], [9.549, 1.898, 22.283], [2.547, 8.401, 20.712], [4.294, 3.195, 22.652], [0.799, 9.813, 21.195], [9.02, 10.26, 17.003], [5.877, 9.272, 16.991], [7.722, 9.402, 19.109], [2.656, 8.482, 18.546], [0.01, 8.233, 16.599], [7.8, 4.565, 21.185], [0.798, 5.999, 22.712], [7.372, 6.928, 17.579], [4.299, 0.756, 22.712], [6.045, 3.155, 20.698], [6.046, 8.402, 20.712], [5.752, 4.801, 16.869], [7.751, 4.478, 19.049], [0.799, 0.755, 22.713], [0.801, 3.193, 22.652], [0.095, 5.476, 16.445], [2.548, 7.146, 22.291], [4.25, 4.347, 12.853], [7.804, 5.999, 22.715], [9.548, 0.422, 20.904], [6.05, 0.427, 20.901], [0.848, 9.427, 19.046], [1.108, 2.746, 14.869], [9.817, 0.865, 14.778], [10.016, 6.741, 18.46], [9.549, 5.677, 20.897], [9.546, 8.398, 20.71], [4.298, 6.0, 22.711], [5.361, 0.586, 17.876], [7.797, 9.812, 21.197], [6.048, 1.903, 22.282], [2.886, 9.284, 16.802], [9.579, 8.726, 18.446], [6.901, 1.887, 17.707], [7.169, 1.343, 14.886], [2.549, 1.903, 22.281], [2.093, 6.807, 17.583], [2.547, 5.679, 20.896], [2.581, 4.224, 16.74], [0.428, 8.862, 13.838], [9.55, 9.232, 15.212], [7.798, 0.754, 22.717], [9.55, 7.145, 22.291], [0.798, 8.44, 22.667], [6.05, 7.148, 22.292], [4.151, 4.58, 18.942], [7.794, 8.439, 22.668], [3.729, 2.639, 14.607], [3.302, 8.277, 13.97], [5.546, 9.981, 14.115], [2.264, 0.101, 14.446], [0.544, 6.848, 17.182], [4.915, 9.019, 12.959], [1.94, 1.647, 17.358], [1.027, 4.671, 15.047], [0.25, 9.167, 12.309], [2.634, 1.467, 15.594], [0.215, 1.761, 13.878], [4.387, 7.194, 18.546], [2.012, 9.196, 13.63], [2.362, 5.8, 14.467], [0.847, 4.204, 19.041], [3.048, 6.829, 13.567], [5.742, 7.715, 12.836], [7.993, 8.018, 15.072], [10.176, 5.033, 13.774], [8.245, 6.661, 12.5]]}, "run_times": ["melt and quench of 2 cells with the learned potential PET-MAD, 64 runs (163 atoms): 3,108 to 7,064 s each on 4 vCPUs (AMD EPYC).", "r²SCAN relaxation, 128 runs (163 atoms): 104 to 1,560 s each on 16 vCPUs (AMD EPYC, Intel Xeon).", "HSE06 single point, 4 runs (163 atoms): 369 to 661 s each on 16 vCPUs (AMD EPYC, Intel Xeon)."]}